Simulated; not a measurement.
{"formula": "AgGaSe2", "space_group": "I-42d", "property": "Seebeck coefficient against doping and temperature", "of": {"carriers": "electrons"}, "method": {"name": "Boltzmann equation at a constant relaxation time, on HSE06's bands with spin–orbit coupling, as our own script fitted them to its levels and r²SCAN's", "program": "The DFT code and BoltzTraP2 26.3.1", "known_error": "In our tests on 16 doped crystals with gaps under 1 eV in r²SCAN, it missed 66 measured coefficients by 20 μV/K in the median, and nine in ten by under 70."}, "notes": ["BoltzTraP2 interpolated the bands from 526 k-points that symmetry leaves distinct, and misses further points near the edges by about 1 meV.", "Each mass is that of one parabolic band with as many electrons and the same conductivity or Seebeck coefficient.", "The values without an axis are for grains of all orientations side by side.", "While one sign of carrier conducts, the coefficient depends on how the relaxation time changes with energy, and not on its length. The second set of values has scattering in proportion to the density of states, which in doped crystals missed measurements by more, nearly always falling short, and sometimes had the wrong sign.", "The highest power factor is sought among the dopings of 10¹⁷ to 10²¹ per cm³ that give the coefficient the carriers' own sign, and leave the Fermi level within 0.5 eV of the gap.", "Doping only moves the Fermi level in the static crystal's bands, which is crude at 10²¹ per cm³. Phonon drag and polarons are left out, and whether the crystal can be so doped or so heated isn't calculated.", "The remaining notes are on the crystal's structure and ground state.", "r²SCAN+rVV10 puts Cu's and Ag's filled d levels too high, so such a compound's gap is typically 0.6 to 1.1 eV too narrow, and can close."], "caution": "Some of these results are doubtful; see the notes after them.", "structure": {"cell": {"a": 5.989, "c": 10.916}, "sites": [["Ag", "4a", 0, 0, 0], ["Ga", "4b", 0, 0, 0.5], ["Se", "8d", 0.2813, 0.25, 0.125]], "relaxed_in": "r²SCAN+rVV10", "starting_structure": "a calculated one from the Open Quantum Materials Database"}, "values": {"net_doping_per_cm3": [1e+18, 1e+19, 1e+20, 1e+21], "seebeck_coefficient_microvolt_per_K": {"300 K": [-228, -80, -22, null], "600 K": [-319, -143, -44, null], "900 K": [-375, -190, -65, null]}, "seebeck_coefficient_with_scattering_by_density_of_states_microvolt_per_K": {"300 K": [-179, -46, -3, null], "600 K": [-262, -93, -8, null], "900 K": [-314, -132, -16, null]}, "seebeck_coefficient_by_axis_microvolt_per_K": {"a": {"300 K": [-229, -80, -22, null], "600 K": [-319, -143, -44, null], "900 K": [-376, -190, -65, null]}, "c": {"300 K": [-228, -79, -21, null], "600 K": [-318, -142, -43, null], "900 K": [-374, -189, -64, null]}}, "conductivity_over_relaxation_time_1e18_per_ohm_m_s": {"300 K": [0.22, 2.0, 13, null], "600 K": [0.2, 1.9, 13, null], "900 K": [0.18, 1.7, 13, null]}, "conductivity_over_relaxation_time_by_axis_1e18_per_ohm_m_s": {"a": {"300 K": [0.21, 1.9, 13, null], "600 K": [0.19, 1.8, 13, null], "900 K": [0.18, 1.7, 12, null]}, "c": {"300 K": [0.23, 2.0, 14, null], "600 K": [0.21, 1.9, 13, null], "900 K": [0.19, 1.8, 13, null]}}, "undoped_seebeck_coefficient_microvolt_per_K": {"900 K": -569}, "undoped_seebeck_coefficient_with_scattering_by_density_of_states_microvolt_per_K": {"900 K": -787}, "undoped_seebeck_coefficient_by_axis_microvolt_per_K": {"a": {"900 K": -570}, "c": {"900 K": -569}}, "undoped_conductivity_over_relaxation_time_1e18_per_ohm_m_s": {"900 K": 0.00072}, "undoped_conductivity_over_relaxation_time_by_axis_1e18_per_ohm_m_s": {"a": {"900 K": 0.00071}, "c": {"900 K": 0.00075}}, "undoped_carriers_of_each_sign_per_cm3": {"900 K": 3300000000000000.0}, "fermi_level_above_the_conduction_band_bottom_eV": {"300 K": [0.01, 0.12, 0.48, null], "600 K": [-0.06, 0.1, 0.47, null], "900 K": [-0.14, 0.07, 0.46, null]}, "conductivity_mass_in_electron_masses": {"300 K": [0.13, 0.14, 0.21, null], "600 K": [0.14, 0.15, 0.22, null], "900 K": [0.15, 0.16, 0.22, null]}, "seebeck_mass_in_electron_masses": {"300 K": [0.12, 0.13, 0.16, null], "600 K": [0.13, 0.13, 0.16, null], "900 K": [0.13, 0.14, 0.16, null]}, "highest_power_factor_over_relaxation_time_1e10_W_per_m_K2_s": {"300 K": 1.4, "600 K": 3.8, "900 K": 6.7}, "doping_at_that_power_factor_per_cm3": {"300 K": 4e+18, "600 K": 1e+19, "900 K": 2e+19}, "seebeck_coefficient_at_that_power_factor_microvolt_per_K": {"300 K": -134, "600 K": -135, "900 K": -138}, "gap_of_these_bands_eV": 1.41}, "ground_state": {"method": "r²SCAN+rVV10", "program": "dft", "energy_above_hull_meV_per_atom": 0, "magnetic_order": "none"}, "notes_on_the_results": {"notes": ["The bands are r²SCAN's, corrected by a fit to HSE06's own levels at 39 k-points. Near the edges the fit misses a point that is left out of it by about 3 meV, on average.", "The bands have a gap of 1.41 eV, against a gap of 0.84 eV in r²SCAN with spin–orbit coupling.", "Within 0.3 eV of their bottom, the conduction bands have minima at Γ (one valley).", "The undoped values hang on the gap, and the coefficient above all on the assumption that electrons and holes have the same relaxation time. At 900 K they hold only for a perfect crystal, since a real one's defects can outnumber so few carriers. At 900 K the coefficient can be tens of μV/K off, since the sums count no state over 18 kT from the Fermi level. At 300 and 600 K the gap is too wide for the sums to give them.", "A null Seebeck coefficient at one doping is where the Fermi level would lie over 0.5 eV beyond the gap, which wasn't calculated.", "The remaining notes are on the crystal's structure and ground state.", "The crystal's relaxation began in space group Cc with 8 atoms in the primitive cell, and ended within 0.03 Å of the higher symmetry of space group I-42d.", "An estimate puts this formula's other structure higher. It rests on a stored DFT result in the DFT code's r²SCAN+rVV10."]}, "run_times": {"this_property": ["r²SCAN single point, 2 runs (8 atoms): 10 s (60 k-points) and 26 s (200 k-points) on 4 vCPUs (AMD EPYC).", "r²SCAN single point with band energies (8 atoms, 120 k-points, bands at 172 k-points): 15 s on 16 vCPUs (AMD EPYC).", "r²SCAN single point with band energies (8 atoms, 120 k-points, bands at 5 k-points): 19 s on 4 vCPUs (AMD EPYC).", "r²SCAN+SOC single point with band energies, 8 runs (8 atoms, 5×5×5 k-mesh): from 18 s (bands at 8 k-points) to 56 s (bands at 113 k-points) on 16 vCPUs (AMD EPYC), summing to 4.8 min.", "Gaussian-process model of a hybrid's correction to the bands, 3 runs: 2 to 4 s each on 4 vCPUs (AMD EPYC), summing to 9 s.", "HSE06+SOC single point with band energies, 2 runs (8 atoms, 16 k-points, light settings): 2.0 min (bands at 13 k-points) and 2.5 min (bands at 18 k-points) on 16 vCPUs (AMD EPYC).", "BoltzTraP2, band interpolation and Boltzmann transport (8 atoms, 10 bands, 526 irreducible k-points): 26 s on 4 vCPUs (AMD EPYC).", "BoltzTraP2, band interpolation and search for valleys (8 atoms, 10 bands, 526 irreducible k-points): 24 s on 4 vCPUs (AMD EPYC).", "Together these used 2.7 vCPU-hours."]}}